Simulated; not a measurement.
{"formula": "Rb2Nb6VCl18", "space_group": "R-3", "property": "electric field gradients and quadrupole couplings", "method": {"name": "r²SCAN+U (U = 1 eV on V)", "program": "dft", "known_error": "In our tests on 74 crystals, none a known magnet or with a U, 83 quadrupole couplings lay typically 10% from the measured ones, but small ones can be far off, and in four salts with nearly degenerate d orbitals Fe's Mössbauer splittings were mostly 1.6 to 3 times too large."}, "notes": ["The gradients are for atoms at rest. Vzz is the tensor's principal value of largest size. A coupling is the size of eQVzz/h, for the isotope's tabulated quadrupole moment Q (Stone, IAEA, INDC(NDS)-0833, 2021). A site's number counts its element's sites in the structure's order.", "The gradients are those of the magnetic state, whose order, uneven filling of the orbitals or slight distortion can give a site a gradient or an asymmetry that the structure's symmetry forbids. Where it makes a site's atoms differ, the largest is given. An NQR line leaves out the hyperfine field of that order, which would split it.", "The remaining notes are on the crystal's structure and ground state.", "In our tests on five chlorides and bromides, the gap in r²SCAN with a U was up to 1.5 eV too narrow.", "r²SCAN+U can choose the wrong magnetic order, or give one to a crystal that really has none."], "caution": "The crystal's structure or ground state is in some doubt; see the notes after the results.", "values": {"sites": {"Rb": {"Vzz_1e21_V_per_m2": 0.67, "asymmetry": 0.0, "isotope": "87Rb", "quadrupole_coupling_size_MHz": 2.18, "highest_NQR_line_MHz": 1.09}, "Nb": {"Vzz_1e21_V_per_m2": -7.26, "asymmetry": 0.01, "isotope": "93Nb", "quadrupole_coupling_size_MHz": 56.2, "highest_NQR_line_MHz": 9.37}, "V": {"Vzz_1e21_V_per_m2": -0.16, "asymmetry": 0.0, "isotope": "51V", "quadrupole_coupling_size_MHz": 0.201, "highest_NQR_line_MHz": 0.043}, "Cl1": {"Vzz_1e21_V_per_m2": 12.3, "asymmetry": 0.5, "Vzz_axis": "at 28° to its shortest bond (to V)", "isotope": "35Cl", "quadrupole_coupling_size_MHz": 24.3, "highest_NQR_line_MHz": 12.7}, "Cl2": {"Vzz_1e21_V_per_m2": -8.36, "asymmetry": 0.61, "Vzz_axis": "at 87° to its shortest bond (to Nb)", "isotope": "35Cl", "quadrupole_coupling_size_MHz": 16.5, "highest_NQR_line_MHz": 8.76}, "Cl3": {"Vzz_1e21_V_per_m2": -7.28, "asymmetry": 0.75, "Vzz_axis": "at 89° to its shortest bond (to Nb)", "isotope": "35Cl", "quadrupole_coupling_size_MHz": 14.4, "highest_NQR_line_MHz": 7.84}}}, "structure": {"cell": {"a": 9.256, "c": 25.409}, "sites": [["Rb", "6c", 0, 0, 0.277], ["Nb", "18f", 0.045, 0.2009, 0.5469], ["V", "3a", 0, 0, 0], ["Cl", "18f", 0.0242, 0.2374, 0.9418], ["Cl", "18f", 0.0471, 0.2469, 0.1672], ["Cl", "18f", 0.0521, 0.2364, 0.3894]], "relaxed_in": "r²SCAN+U (U = 1 eV on V)", "starting_structure": "a calculated one from the Materials Cloud three-dimensional crystals database, as copied in the data set Massive Atomic Diversity"}, "ground_state": {"method": "r²SCAN+U", "program": "dft", "energy_above_hull_meV_per_atom": 0, "magnetic_order": "ferromagnetic", "kind_of_order_is_decided_in_this_method": false}, "notes_on_the_results": {"notes": ["By Löwdin's projections, Cl1's p orbital along the axis of Vzz holds 1.73 electrons, and the two across it 1.93 each on average; Cl2's p orbital along the axis of Vzz holds 1.87 electrons, and the two across it 1.72 each on average; Cl3's p orbital along the axis of Vzz holds 1.88 electrons, and the two across it 1.73 each on average. These counts move charge from anions to cations, so they compare only between sites with like neighbours, and to about 0.03 electron. In our tests an imbalance of under 0.2 electron followed the gradient poorly.", "The remaining notes are on the crystal's structure and ground state.", "The magnetic order is undecided, since the lowest states are too close to rank with confidence. The spins lie 9.3 Å or more apart and hardly couple, so they would be paramagnetic at all but the lowest temperatures."]}, "run_times": {"this_property": ["r²SCAN+U single point with electric field gradients (27 atoms, 4×4×4 k-mesh, spin-polarised): 34 s on 16 vCPUs (AMD EPYC).", "r²SCAN+U single point (27 atoms, 4×4×4 k-mesh, spin-polarised): 58 s on 16 vCPUs (AMD EPYC).", "Together these used 25 vCPU-minutes."]}}